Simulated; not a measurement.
{"formula": "Tb3CuSnS7", "space_group": "P6_3", "property": "piezoelectric response", "method": {"name": "r²SCAN, from the Berry phases and stresses of strained cells, the Born charges and the vibrations at Γ, at 0 K", "program": "our DFT code", "known_error": "In our tests of r²SCAN on three crystals like wurtzite, d₃₃ was 2 to 20% from the measured one, and a soft crystal's coefficients, or those whose electrons' and atoms' parts largely cancel, can be much further off; none of those tests used our PAW files with 4f in the core."}, "notes": ["The coefficients are the independent ones of one domain, in Voigt's notation, with x along a and y in the plane of a and b. e is for a held strain, and d for a free crystal. Both change sign in the inverted crystal.", "The values leave out spin–orbit coupling.", "The remaining notes are on the crystal's structure and ground state.", "Tb is calculated as trivalent, with its 4f electrons held in the core, so their moment and levels are left out. Its PAW file is pslibrary's, regenerated with an added f projector that was set by agreement with VASP.", "r²SCAN puts Cu's and Ag's filled d levels too high, so such a compound's gap is typically 0.6 to 1.1 eV too narrow, and can close.", "The ground state's values with spin–orbit coupling are our DFT code's without it, plus the changes that VASP finds in r²SCAN, since our DFT code can't add it with our PAW files that hold 4f electrons in the core."], "values": {"largest_longitudinal_e_C_per_m2": 0.9, "largest_longitudinal_d_pC_per_N": 21.0, "largest_shear_d_pC_per_N": 22.8, "size_of_hydrostatic_d_pC_per_N": 6.6, "largest_longitudinal_g_mV_m_per_N": 141, "largest_thickness_coupling_k2_percent": 7.6, "largest_shear_thickness_coupling_k2_percent": 7.2, "largest_clamped_film_e31f_C_per_m2": 0.68, "largest_harvesting_figure_GPa": 3.3, "e_C_per_m2": {"e14": 0.07, "e15": 0.17, "e31": 0.1, "e33": -0.9}, "d_pC_per_N": {"d14": 2.2, "d15": 5.4, "d31": 7.2, "d33": -21.0}, "elastic_constants_GPa": {"C11": 117, "C12": 41.3, "C13": 49.7, "C33": 76.9, "C44": 32.4}}, "structure": {"cell": {"a": 9.756, "c": 6.251}, "sites": [["Tb", "6c", 0.1522, 0.3601, 0], ["Cu", "2a", 0, 0, 0.1122], ["Sn", "2b", "1/3", "2/3", 0.4342], ["S", "2b", "1/3", "2/3", 0.815], ["S", "6c", 0.0829, 0.5615, 0.2555], ["S", "6c", 0.1152, 0.2604, 0.5802]], "relaxed_in": "r²SCAN", "starting_structure": "a calculated one from the Materials Project"}, "ground_state": {"method": "r²SCAN", "program": "our DFT code", "energy_above_hull_meV_per_atom": 1, "magnetic_order_without_4f_moments": "none"}, "notes_on_the_results": {"notes": ["The longitudinal e is largest in size along c, at −0.90 C/m². Of that, +0.03 comes from the electrons with the atoms held, and −0.93 from the atoms' shifts, to which the vibration at 195 cm⁻¹ (76% S and 17% Tb, by kinetic energy) gives −0.91.", "A plate's most nearly longitudinal thickness vibration has a coupling k² of up to 7.6%, with the plate's normal along c. Along it, the static permittivity with the cell held is 14.5, and the stiffness against stretching is 77 GPa. A shear thickness vibration's k² is up to 7.2%, with the normal along any direction 31° from c. Its motion is along (x, y, z) = (0.77, −0.01, −0.64) if the normal lies between x and z, with an e of 0.49 C/m² in size and a stiffness at zero field of 23.6 GPa. The static permittivity along that normal is 14.8.", "In a film that its substrate holds in the plane, the transverse coefficient e₃₁,f, which is the charge on its faces for a stretch in the plane, is up to 0.68 C/m² in size, with the film's normal along c. With that normal, e₃₁,f is +0.68 C/m² for any stretch in the plane. Of the +0.68, −0.10 comes from the electrons with the atoms held, and +0.78 from the atoms' shifts, to which the vibration at 195 cm⁻¹ (76% S and 17% Tb, by kinetic energy) gives +0.51. The harvesting figure e₃₁,f²/ε is up to 3.3 GPa, with the normal along c, where the film's relative permittivity is 15.7.", "In size, the largest longitudinal d is 21.0 pC/N, along c. The largest voltage coefficient g of a plate with electrodes on its faces, which is d over the free crystal's permittivity, both along its normal, is 141 mV m/N, along c. The largest shear coefficient of any cut is 22.8 pC/N in size, with the field along any direction 34° from c, and the shear in a plane that contains the field. The hydrostatic coefficient, which is the polarisation that an equal pressure on all sides gives, is 6.6 pC/N in size. For a field along the polar axis, in whichever sense gives the larger result, the least of the three principal strain coefficients is −7.2 pC/N."]}, "run_times": {"this_property": ["Our DFT code, r²SCAN DFPT Γ-point phonons, permittivity and Born charges with their ground state (24 atoms, 45 k-points, 288-point k-mesh for the field's response in a reduced basis): 32 min on 16 vCPUs (AMD EPYC).", "Our DFT code, r²SCAN single point with Berry-phase polarisation, 4 runs (24 atoms, 96 k-points): 19 s to 1.8 min each on 16 vCPUs (Intel Xeon), summing to 3.8 min.", "Our DFT code, r²SCAN single point with Berry-phase polarisation (24 atoms, 96 k-points): 58 s on 4 vCPUs (Intel Xeon).", "Together these used 9.7 vCPU-hours."]}}